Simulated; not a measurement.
{"formula": "Y4BSe2S", "space_group": "I-4m2", "property": "optical response and colour of a metal", "method": {"name": "r²SCAN", "program": "dft", "known_error": "In our tests on 21 metals, its reflectance near 633 nm missed the measured one by 4 percentage points in the median, but by 19 to 28 in copper, TiN and AuAl₂, and in an earlier test by 38 in VN."}, "notes": ["The spectrum is that of independent particles, without local fields or spin–orbit coupling. The free electrons' damping isn't calculated, but taken as 0.1 eV. The transitions between bands are smeared by 0.1 eV, and their lifetimes, which would smooth peaks and dips, are left out.", "A reflectance is a flat surface's at normal incidence, and the colour is that of its mirror reflection in daylight. They and ε are means over polarisations. The film is free-standing and has that mean ε, and the sunlight is AM1.5G. The sphere is far smaller than the wavelength, and a value for a range is a mean over photon energy.", "The lowest plasmon is taken as the first energy at which ε₁ rises through zero with an ε₂ under 2, or under 5 if that zero is sharp. The strongest peak of energy loss can lie far higher. Over 8 eV ε₁ often grazes zero, so the plasmon can be many eV wide, and another zero could have counted. Its energy hasn't been tested against measurement."], "values": {"unscreened_plasma_energy_of_free_electrons_eV": 3.29, "least_unscreened_plasma_energy_over_polarisations_eV": 2.87, "polarisation_of_plasmon_and_onset": "across c", "lowest_plasmon_eV": 16.92, "interband_onset_eV": null, "reflectance_percent": {"450 nm": 27, "550 nm": 28, "633 nm": 31, "650 nm": 32}, "permittivity_at_633_nm": {"ε1": 2.7, "ε2": 7.1}, "interband_ε2": {"0.5 eV": 14, "0.75 eV": 8.0, "1 eV": 12, "1.25 eV": 15, "1.5 eV": 11, "2 eV": 7.1, "3 eV": 6.1, "5 eV": 5.6}, "colour_CIELAB": {"L*": 61, "a*": 3, "b*": 3, "C*": 4}, "sunlight_absorbed_by_an_opaque_piece_percent": 61, "daylight_through_a_10_nm_film_percent": 53, "width_of_hyperbolic_range_eV": 0.0, "absorption_of_a_small_sphere_in_water_um2_per_um3": {"400 to 700 nm": 20, "700 to 1350 nm": 11}, "mean_interband_ε2_from_800_to_2500_nm": 12}, "structure": {"cell": {"a": 5.625, "c": 11.286}, "sites": [["Y", "4e", 0, 0, 0.2262], ["Y", "4f", 0, 0.5, 0.5044], ["B", "2a", 0, 0, 0], ["Se", "2b", 0, 0, 0.5], ["Se", "2c", 0, 0.5, 0.25], ["S", "2d", 0, 0.5, 0.75]], "relaxed_in": "r²SCAN", "starting_structure": "a calculated one from the Alexandria database"}, "ground_state": {"method": "r²SCAN", "program": "dft", "energy_above_hull_meV_per_atom": 56, "magnetic_order": "none"}, "notes_on_the_results": {"notes": ["The free electrons' plasma energy is 3.29 eV (3.5 across c and 2.9 along c). The plasmon is given for light polarised across c, where the crystal conducts best. That polarisation's ε₁ first rises through zero at 0.93 eV, but with an ε₂ of 13 that is too damped to count as a plasmon. The lowest zero that is sharp, or has little loss, is the plasmon at 16.92 eV.", "Up to 8 eV, the mean ε₂ of the transitions between bands has local peaks of 15 at 1.2 eV and 7.7 at 5.5 eV. For light polarised across c, the ε₂ of the transitions between bands is already over 1 at 0.3 eV, the lowest energy that is looked at, so no onset is given. A clear window, in which it stays under 1 just above the plasmon, is looked for only where the plasmon lies under 5 eV.", "At 633 nm, depending on the polarisation, it reflects 29% across c and 36% along c, a contrast of 7 points.", "Between 0.5 and 5 eV, a small sphere of it in water absorbs with its most prominent peak at 3.48 eV, where its cross-section for each volume is 30 μm² per μm³ and ε is 2.2 + 4.7i for the polarisation that absorbs most. The sphere's plasmon needs ε₁ near −3.5 and a small ε₂.", "From 1.26 eV to 1.83 eV, ε₁ is negative for one polarisation and positive for another, and that is the widest of several such stretches. But to count as hyperbolic it has to be larger in size than ε₂ in both, and no such range is 0.05 eV wide. Within that stretch it comes nearest at 1.64 eV, where ε is −2.2 + 8.0i across c and 2.8 + 9.8i along c."]}, "run_times": {"this_property": ["r²SCAN single point with independent-particle optics (8 atoms, 392 k-points, 196-point k-mesh for the optics, 117 bands, k·p interpolation between the k-points): 57 s on 4 vCPUs (AMD EPYC)."]}}